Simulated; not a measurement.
{"formula": "ZrTa2Co9", "space_group": "R-3m", "property": "orbital make-up of the electronic states", "method": {"name": "r²SCAN, with Löwdin's projections of the states", "program": "our DFT code", "known_error": "In our tests on 61 crystals, our DFT code and VASP agreed within 0.05 eV on a centre and 1 point on a share nine times in ten, but another choice of orbitals often changes a share by 10 to 60% of itself, and typically moves a centre by 0.1 eV, or by 0.3 for an early metal's d and 0.7 for a metal's p."}, "notes": ["Our DFT code projects the states on free atoms' orbitals, made orthogonal by Löwdin's method, and our own script averages over energy, so counts and shares are approximate.", "A shell's centre is the mean energy of the middle 80% of its filled states, over all its element's atoms, and its marks are the means around their 10% and 90% points. Its count includes its share of the bonds, so a formally empty shell has one too.", "Energies are from the Fermi level, and states are counted down to −12 eV, or −17 for Zr 4d and Ta 5d. A shell may have gaps between its marks, so its centre is a mean and needn't be a level. Weight in a distant band can pull a mark far out, and the centre too.", "Densities of states are of both spins, and are converged to about 5%, except beside narrow peaks and in dips. Those at the Fermi level are averaged over about 0.1 eV, so beside a steep edge they take in its tail.", "The rest of the states lies in shells that aren't named, such as most elements' outer s, or in no orbital, as between the atoms. Most metals' empty p shells aren't projected on, so their neighbours' counts and shares take in part of that weight.", "These states are calculated without spin–orbit coupling, which would split Ta 5d.", "The remaining notes are on the crystal's structure and ground state.", "r²SCAN puts the magnetic metals Cr, Fe and Co too low in energy beside many of their compounds, so one that has been made can seem unstable, most of all where that element is among its competing phases.", "r²SCAN can give a metal moments that are too large, or that the real one lacks, and can choose the wrong order."], "values": {"filled_shells": {"Zr 4d": {"electrons_per_atom": 3.2, "centre_eV": -2.76, "lower_mark_eV": -5.3, "upper_mark_eV": -0.5}, "Ta 5d": {"electrons_per_atom": 4.1, "centre_eV": -2.6, "lower_mark_eV": -5.2, "upper_mark_eV": -0.3}, "Co 3d": {"electrons_per_atom": 7.8, "centre_eV": -2.82, "lower_mark_eV": -4.7, "upper_mark_eV": -0.9}}, "states_at_the_fermi_level_per_eV_per_atom": 1.16, "mean_states_per_eV_per_atom_in_ranges_from_the_fermi_level": {"−1.5 to 0 eV": 0.9, "−0.3 to 0 eV": 1.31, "0 to 0.3 eV": 1.17, "0 to 1.5 eV": 1.1}, "shares_at_the_fermi_level_percent": {"Co 3d": 71, "Ta 5d": 15, "Zr 4d": 5, "the rest": 9}, "states_at_the_fermi_level_per_eV_per_atom_of_its_element": {"Zr 4d": 0.74, "Ta 5d": 1.03, "Co 3d": 1.1}}, "structure": {"cell": {"a": 4.757, "c": 23.43}, "sites": [["Zr", "3a", 0, 0, 0], ["Ta", "6c", 0, 0, 0.1429], ["Co", "3b", 0, 0, 0.5], ["Co", "6c", 0, 0, 0.3342], ["Co", "18h", 0.1651, 0.8349, 0.2488]], "relaxed_in": "r²SCAN", "starting_structure": "a calculated one from the Alexandria database"}, "ground_state": {"method": "r²SCAN", "program": "our DFT code", "energy_above_hull_meV_per_atom": 57, "magnetic_order": "ferromagnetic"}, "notes_on_the_results": {"notes": ["Within 1.5 eV of the Fermi level the density of states, per eV and atom and averaged over about 0.1 eV, is highest (1.38) at −0.20 eV. Within 1.5 eV of the Fermi level it is lowest (0.59) at −0.75 eV."]}, "run_times": {"this_property": ["Our DFT code, r²SCAN single point with density of states (12 atoms, 9×9×9 k-mesh, 16×16×16 k-mesh for the density of states, spin-polarised): 1.7 min on 16 vCPUs (AMD EPYC)."]}}